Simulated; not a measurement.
{"formula": "ScCo4Ga3", "space_group": "P4/mmm", "property": "plasma frequency and Fermi velocity", "method": {"name": "r²SCAN", "program": "The DFT code and BoltzTraP2 26.3.1", "known_error": "In our tests on 28 metals, its plasma frequencies missed the measured ones by 13% in the median and were mostly too high, most of all in the magnets Fe and FeSn, at 1.7 and 2.6 times the measured."}, "notes": ["BoltzTraP2 interpolated the bands from 189 irreducible k-points. The sums over the Fermi surface are at 300 K, without spin–orbit coupling. The plasma frequency is Drude's, unscreened. All electrons are taken to have one mean free path λ, which isn't calculated. Correlations that make electrons heavier are left out.", "These are the figures of the magnetic order that is given, and can change much with that order.", "The remaining notes are on the crystal's structure and ground state.", "r²SCAN puts the magnetic metals Cr, Fe and Co too low in energy beside many of their compounds, so one that has been made can seem unstable, most of all where that element is among its competing phases.", "r²SCAN can give a metal moments that are too large, or that the real one lacks, and can choose the wrong order."], "values": {"plasma_frequency_eV": 3.74, "rms_fermi_velocity_1e5_m_per_s": 4.58, "resistivity_times_mean_free_path_1e-16_ohm_m2": 16.8, "lowest_plasma_frequency_eV": 2.18, "highest_plasma_frequency_eV": 4.32, "resistivity_times_mean_free_path_along_best_axis_1e-16_ohm_m2": 13.0, "resistivity_times_mean_free_path_along_worst_axis_1e-16_ohm_m2": 39.9}, "structure": {"cell": {"a": 4.157, "c": 5.773}, "sites": [["Sc", "1a", 0, 0, 0], ["Co", "4i", 0, 0.5, 0.2669], ["Ga", "1b", 0, 0, 0.5], ["Ga", "1c", 0.5, 0.5, 0], ["Ga", "1d", 0.5, 0.5, 0.5]], "relaxed_in": "r²SCAN", "starting_structure": "a calculated one from the Alexandria database"}, "ground_state": {"method": "r²SCAN", "program": "dft", "energy_above_hull_meV_per_atom": 35, "magnetic_order": "antiferromagnetic"}, "notes_on_the_results": {"notes": ["The plasma frequency is 4.32 eV in the ab plane and 2.18 along c, with a root mean square of 3.74. On their own k-mesh, these sums have 0.32 states per eV and atom at the Fermi level.", "The resistivity times λ is 13.0 × 10⁻¹⁶ Ω m² in the ab plane and 39.9 along c, with a harmonic mean of 16.8."]}, "run_times": {"this_property": ["r²SCAN single point with band energies, 3 runs (8 atoms, 864 k-points, spin-polarised): from 18 s (bands at 84 k-points) to 30 s (bands at 320 k-points) on 16 vCPUs (AMD EPYC), summing to 75 s.", "BoltzTraP2, band interpolation and Boltzmann transport, 2 runs (8 atoms, 8 bands): 6 s (84 irreducible k-points) and 7 s (189 irreducible k-points) on 4 vCPUs (AMD EPYC).", "Together these used 21 vCPU-minutes."]}}